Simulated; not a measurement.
{"material": "amorphous SiO₂/largely crystalline HfO₂ with an oxide layer of 75% Sn and 25% Al", "family": "dipole layers between amorphous silica and largely crystalline hafnia", "design": {"dopant": "Sn", "codopant": "Al", "share": 25}, "added_cations_1e14_per_cm2": {"Al": 1.81, "Sn": 5.44}, "method": "Learned potentials made this structure. NEP89 quenched the two films, and PET-MAD relaxed them, and then, with every mass set to 25 u, melted the middle of the stack at 5000 K, held it at 3200 K for 4.5 ps, cooled it to 1400 K in 9 ps and then to 100 K, and relaxed it. r²SCAN at 500 eV (PAW, Γ point, dipole correction) then relaxed it for up to 12 steps, towards 0.12 eV/Å. Atoms tagged 0 stayed where the potentials put them, and those tagged 2 moved as one body. The undoped stacks' and crystalline oxides' values were calculated beforehand in the DFT code, with the same PAW files. A threshold shift is the vacuum step of a blank, which is the same stack with a layer of HfO₂, less this stack's.", "check_against_measurements": "This method missed its check: for six elements, differences between mean shifts were 0.32 V off, where 0.25 was allowed and predicting no change gives 0.44. That supports a large change's direction, and not its size. The other quantities are unchecked. Measured with Al alone, in other stacks: +40 mV for each 10¹⁴/cm² (Suarez-Segovia et al., IEEE Electron Device Letters), and +0.12 V for 0.56 nm of its oxide (Zheng et al., IEEE Transactions on Electron Devices, 2022). No measured shift was compared for Sn.", "limits": "There is no silicon channel, gate metal or fixed charge, and the layer was put at the interface by hand. The potentials have no explicit long-range electrostatics. PET-MAD's energies favour large dipoles more than r²SCAN's do, so it probably exaggerates differences between layers. The slab's free faces can set its gap. The melt's height is fixed by an assumed volume for each oxide, which the added thickness mostly repeats.", "note": "This is one small glass. Its step scatters from glass to glass by 0.6 to 1.2 V, depending on the layer, so only the mean of many is a prediction. A state's shares are as the DFT code divides it among the atoms, and another division would give other shares.", "zero_of_the_shifts": "The blank only adds HfO₂ to HfO₂, which should shift nothing, yet its vacuum step lies 0.26 ± 0.05 V from that of the stack with no layer, for an unknown cause. So the zero of these shifts is unsure by about that much, and those from the blank were mostly more negative than the measured ones.", "threshold_shift_of_all_cells_V": {"mean": 0.015, "standard_error": 0.067, "cells": 117, "mean_from_the_stack_with_no_layer": 0.282}, "r2SCAN": {"vacuum_step_hafnia_less_silica_eV": -1.914, "slab_gap_eV": 2.372, "highest_filled_state_shares": {"O": 0.96, "Si": 0.04, "Hf": 0.0, "Sn": 0.0, "Al": 0.0}, "lowest_empty_state_shares": {"O": 0.57, "Si": 0.02, "Hf": 0.03, "Sn": 0.37, "Al": 0.01}, "threshold_shift_V": 0.394, "largest_force_left_eV_per_angstrom": 0.095, "dopants": {"Al": {"effective_coordination_number": 3.93, "oxygen_bond_angstrom": 1.742, "share_of_its_oxygens_on_Si": 0.38, "share_of_its_oxygens_on_Hf": 0.38}, "Sn": {"effective_coordination_number": 5.0, "oxygen_bond_angstrom": 2.04, "share_of_its_oxygens_on_Si": 0.48, "share_of_its_oxygens_on_Hf": 0.48}}, "Si_O_Si_bridges": 40, "oxygens_on_one_Si": 16, "O_O_bonds": 0}, "structure_from_the_learned_potentials": {"cell_angstrom": [10.5, 10.5, 29.0], "elements": "O Si O Si O O O Si O O Si Si O O Si Si O Si O Si O O O O O O Si O O Si Si O Si O O O O O O O O O Si O Si Si Si Si O O O O O O O O Si Si O O O O Si Si O O Si O O O O Si O O Hf O Hf O O O O O O O Hf Hf O Hf O O O O O O O O O O O Hf O Hf O O O Hf Hf O Hf O Hf O O O O Hf O O O O O Hf Hf Hf O Hf O Hf O O O O O Hf Hf O Hf Hf Hf O Hf O Hf O O O O Sn O O O O O O Al O Sn O O O Al O Sn Sn Sn O Sn", "tags": "10011010111001110001011000111001110010000001100101111000100010110011111012112111111111122212211122222221211122212221212122211111222121122221112211111111111111111111111", "positions_angstrom": [[4.463, 0.484, 11.326], [8.084, 5.656, 6.593], [2.458, 1.23, 7.789], [0.798, 0.557, 12.246], [4.073, 6.26, 9.953], [4.621, 7.228, 5.498], [2.222, 3.17, 9.861], [8.967, 0.831, 7.177], [2.066, 0.441, 9.982], [3.571, 8.772, 10.549], [2.478, 3.147, 11.468], [7.81, 8.662, 6.794], [7.625, 8.585, 8.427], [8.519, 6.99, 10.609], [3.313, 7.247, 11.018], [6.579, 9.144, 9.54], [8.011, 5.58, 8.221], [2.859, 3.557, 5.76], [8.404, 7.239, 6.266], [9.126, 4.364, 12.046], [5.014, 1.647, 7.235], [4.091, 2.967, 11.592], [9.223, 2.839, 12.597], [6.356, 9.006, 6.162], [0.539, 3.223, 7.957], [4.599, 8.04, 7.961], [5.269, 1.896, 11.31], [10.072, 5.349, 12.981], [1.47, 0.289, 15.868], [5.016, 5.669, 5.912], [3.93, 6.607, 8.387], [6.091, 7.873, 10.488], [1.224, 7.38, 9.21], [7.631, 4.771, 12.767], [9.648, 1.973, 6.228], [4.716, 5.544, 7.49], [10.344, 0.133, 10.99], [10.43, 6.488, 8.945], [6.643, 5.344, 5.828], [5.637, 10.237, 8.751], [2.336, 6.854, 8.145], [2.965, 3.714, 7.371], [6.07, 1.26, 8.382], [6.359, 1.97, 12.501], [3.077, 10.205, 11.048], [10.417, 3.417, 6.438], [4.815, 8.59, 6.432], [7.513, 8.022, 11.362], [9.85, 0.458, 8.471], [7.628, 9.586, 10.778], [6.403, 3.356, 15.358], [1.478, 2.046, 12.141], [1.711, 7.058, 10.72], [3.967, 4.629, 5.165], [7.546, 1.38, 7.735], [0.984, 8.976, 9.037], [6.54, 7.707, 16.398], [3.644, 0.997, 6.647], [3.87, 9.921, 6.217], [9.304, 4.615, 6.208], [2.177, 4.487, 12.298], [1.226, 3.705, 5.456], [9.011, 5.927, 9.496], [4.847, 3.881, 15.133], [8.76, 9.914, 6.389], [3.258, 1.998, 5.4], [0.515, 10.424, 9.53], [2.116, 10.077, 12.371], [5.925, 2.081, 9.799], [3.902, 2.56, 14.973], [10.313, 0.39, 13.505], [2.073, 2.758, 8.323], [1.117, 2.767, 20.189], [3.061, 9.249, 22.013], [8.003, 3.423, 17.035], [6.439, 10.044, 18.335], [1.309, 8.134, 22.299], [1.243, 8.049, 20.032], [3.057, 9.992, 18.147], [6.826, 6.453, 15.451], [4.853, 2.582, 20.13], [8.652, 5.332, 19.684], [4.914, 8.091, 16.25], [0.618, 5.319, 16.936], [3.076, 1.221, 19.58], [3.256, 6.049, 19.841], [4.692, 0.033, 20.007], [10.06, 0.222, 23.402], [8.308, 4.319, 23.828], [4.807, 4.318, 23.835], [2.314, 5.787, 14.76], [8.311, 1.513, 23.777], [1.311, 9.573, 23.826], [4.786, 7.77, 20.226], [5.101, 5.188, 19.871], [3.539, 7.108, 18.214], [10.058, 9.249, 22.012], [8.308, 9.571, 23.828], [4.808, 6.762, 23.778], [3.06, 5.469, 23.404], [10.056, 1.472, 21.817], [3.061, 0.218, 23.404], [1.306, 6.763, 23.771], [8.261, 2.496, 20.261], [1.305, 1.514, 23.774], [9.918, 1.403, 19.657], [10.081, 6.646, 19.806], [1.707, 7.929, 16.644], [6.559, 0.22, 23.404], [3.062, 3.999, 22.013], [8.307, 2.883, 22.302], [8.34, 0.061, 19.875], [6.555, 4.0, 22.014], [3.061, 1.472, 21.822], [4.81, 9.57, 23.831], [1.079, 3.87, 18.443], [6.554, 6.723, 21.822], [8.842, 4.444, 15.256], [6.556, 9.251, 22.012], [1.26, 0.227, 19.854], [10.059, 6.721, 21.818], [8.308, 8.134, 22.302], [6.558, 5.468, 23.406], [1.184, 9.292, 18.416], [9.94, 7.727, 18.01], [8.27, 9.164, 18.35], [4.418, 4.789, 16.464], [4.761, 8.969, 18.65], [1.312, 4.321, 23.828], [3.06, 6.722, 21.82], [4.812, 1.513, 23.78], [6.549, 7.463, 18.085], [8.31, 6.76, 23.772], [5.062, 3.7, 18.388], [6.871, 6.184, 19.655], [10.06, 3.997, 22.013], [4.809, 8.132, 22.303], [1.311, 2.883, 22.3], [10.06, 5.469, 23.401], [8.28, 7.883, 20.075], [6.576, 1.139, 19.74], [7.72, 8.8, 16.357], [4.808, 2.882, 22.304], [6.558, 1.474, 21.82], [9.97, 6.824, 15.053], [1.194, 5.466, 19.75], [9.693, 2.917, 18.032], [10.409, 1.308, 15.187], [1.013, 2.993, 15.29], [3.682, 6.953, 12.526], [9.961, 10.352, 18.008], [4.177, 1.885, 17.78], [1.731, 2.045, 17.932], [7.648, 7.768, 12.938], [3.274, 5.446, 13.225], [6.717, 2.276, 18.047], [8.245, 6.263, 14.1], [9.218, 4.583, 10.451], [6.818, 4.782, 17.968], [4.744, 4.779, 13.841], [0.213, 7.034, 16.596], [8.519, 1.84, 15.438], [3.359, 6.707, 16.277], [0.38, 4.848, 14.837], [2.821, 1.662, 16.318], [3.079, 4.331, 18.642], [7.586, 2.822, 13.777]]}, "structure_after_r2SCAN": {"cell_angstrom": [10.5, 10.5, 29.0], "elements": "O Si O Si O O O Si O O Si Si O O Si Si O Si O Si O O O O O O Si O O Si Si O Si O O O O O O O O O Si O Si Si Si Si O O O O O O O O Si Si O O O O Si Si O O Si O O O O Si O O Hf O Hf O O O O O O O Hf Hf O Hf O O O O O O O O O O O Hf O Hf O O O Hf Hf O Hf O Hf O O O O Hf O O O O O Hf Hf Hf O Hf O Hf O O O O O Hf Hf O Hf Hf Hf O Hf O Hf O O O O Sn O O O O O O Al O Sn O O O Al O Sn Sn Sn O Sn", "tags": "10011010111001110001011000111001110010000001100101111000100010110011111012112111111111122212211122222221211122212221212122211111222121122221112211111111111111111111111", "positions_angstrom": [[4.402, 0.487, 11.29], [8.084, 5.656, 6.593], [2.458, 1.23, 7.789], [0.75, 0.563, 12.306], [4.053, 6.286, 9.963], [4.621, 7.228, 5.498], [2.21, 3.161, 9.858], [8.967, 0.831, 7.177], [1.992, 0.478, 9.979], [3.519, 8.827, 10.456], [2.453, 3.129, 11.458], [7.81, 8.662, 6.794], [7.625, 8.585, 8.427], [8.501, 6.944, 10.615], [3.282, 7.324, 10.973], [6.568, 9.142, 9.518], [8.011, 5.58, 8.221], [2.859, 3.557, 5.76], [8.404, 7.239, 6.266], [9.12, 4.266, 11.909], [5.014, 1.647, 7.235], [4.067, 2.965, 11.583], [9.157, 2.73, 12.418], [6.356, 9.006, 6.162], [0.539, 3.223, 7.957], [4.599, 8.04, 7.961], [5.22, 1.88, 11.276], [10.102, 5.234, 12.797], [1.564, 0.395, 15.873], [5.016, 5.669, 5.912], [3.93, 6.607, 8.387], [6.066, 7.86, 10.431], [1.215, 7.384, 9.195], [7.641, 4.707, 12.642], [9.648, 1.973, 6.228], [4.716, 5.544, 7.49], [10.311, 0.106, 11.036], [10.43, 6.488, 8.945], [6.643, 5.344, 5.828], [5.637, 10.237, 8.751], [2.336, 6.854, 8.145], [2.965, 3.714, 7.371], [6.07, 1.26, 8.382], [6.288, 1.883, 12.486], [3.009, 10.23, 11.022], [10.417, 3.417, 6.438], [4.815, 8.59, 6.432], [7.478, 8.004, 11.306], [9.85, 0.458, 8.471], [7.608, 9.572, 10.762], [6.384, 3.521, 15.146], [1.451, 2.048, 12.157], [1.688, 7.078, 10.71], [3.967, 4.629, 5.165], [7.546, 1.38, 7.735], [0.984, 8.976, 9.037], [6.447, 7.829, 16.044], [3.644, 0.997, 6.647], [3.87, 9.921, 6.217], [9.304, 4.615, 6.208], [2.161, 4.5, 12.234], [1.226, 3.705, 5.456], [9.013, 5.917, 9.474], [4.857, 4.078, 14.883], [8.76, 9.914, 6.389], [3.258, 1.998, 5.4], [0.468, 10.411, 9.557], [2.076, 10.078, 12.36], [5.905, 2.084, 9.79], [3.845, 2.813, 14.691], [10.322, 0.398, 13.611], [2.073, 2.758, 8.323], [1.014, 3.031, 19.924], [2.947, 9.521, 21.701], [7.913, 3.659, 16.81], [6.354, 10.284, 17.997], [1.195, 8.406, 21.987], [1.155, 8.346, 19.634], [3.014, 10.182, 17.932], [6.86, 6.471, 15.326], [4.711, 2.811, 19.834], [8.612, 5.629, 19.34], [4.851, 8.184, 15.795], [0.559, 5.508, 16.668], [3.002, 1.437, 19.255], [3.16, 6.343, 19.535], [4.65, 0.27, 19.71], [9.946, 0.493, 23.089], [8.194, 4.591, 23.516], [4.693, 4.59, 23.523], [2.288, 5.796, 14.582], [8.197, 1.785, 23.464], [1.197, 9.845, 23.513], [4.687, 8.02, 19.933], [4.997, 5.454, 19.599], [3.519, 7.351, 17.883], [9.944, 9.521, 21.7], [8.194, 9.843, 23.515], [4.695, 7.034, 23.466], [2.946, 5.741, 23.092], [9.942, 1.744, 21.505], [2.947, 0.49, 23.092], [1.192, 7.035, 23.458], [8.127, 2.753, 19.963], [1.191, 1.786, 23.462], [9.828, 1.754, 19.382], [10.01, 6.997, 19.478], [1.659, 8.082, 16.291], [6.445, 0.491, 23.092], [2.948, 4.271, 21.701], [8.193, 3.155, 21.99], [8.368, 0.336, 19.325], [6.441, 4.272, 21.702], [2.947, 1.744, 21.51], [4.696, 9.842, 23.519], [1.003, 4.165, 18.212], [6.44, 6.995, 21.51], [8.867, 4.547, 15.121], [6.443, 9.522, 21.7], [1.032, 0.485, 19.35], [9.945, 6.993, 21.505], [8.194, 8.406, 21.989], [6.444, 5.74, 23.094], [1.117, 9.593, 17.89], [9.864, 7.991, 17.615], [8.152, 9.383, 17.879], [4.404, 4.978, 16.21], [4.704, 9.193, 18.357], [1.198, 4.593, 23.515], [2.946, 6.994, 21.508], [4.698, 1.785, 23.468], [6.456, 7.706, 17.753], [8.196, 7.032, 23.459], [4.955, 3.958, 18.126], [6.799, 6.425, 19.351], [9.946, 4.269, 21.7], [4.695, 8.404, 21.99], [1.197, 3.155, 21.988], [9.946, 5.741, 23.088], [8.176, 8.172, 19.719], [6.505, 1.359, 19.421], [7.564, 8.984, 15.945], [4.694, 3.154, 21.992], [6.444, 1.746, 21.508], [9.954, 6.909, 14.714], [1.093, 5.753, 19.501], [9.62, 3.155, 17.78], [10.248, 1.166, 15.391], [0.898, 2.957, 15.149], [3.611, 7.099, 12.499], [9.818, 10.594, 17.161], [4.06, 2.137, 17.489], [1.666, 2.35, 17.695], [7.557, 7.763, 12.88], [3.259, 5.525, 13.057], [6.58, 2.512, 17.783], [8.225, 6.235, 13.924], [9.215, 4.525, 10.332], [6.725, 5.009, 17.749], [4.802, 4.983, 13.598], [0.156, 7.202, 16.245], [8.404, 1.94, 15.332], [3.309, 6.873, 15.974], [0.387, 4.856, 14.631], [2.681, 2.015, 16.016], [2.98, 4.643, 18.335], [7.571, 2.76, 13.638]]}, "run_times": ["melt and quench of 2 cells with the learned potential PET-MAD, 64 runs (167 atoms): 3,048 to 6,376 s each on 4 vCPUs (AMD EPYC, Intel Xeon).", "r²SCAN relaxation, 128 runs (167 atoms): 121 to 1,069 s each on 16 vCPUs (AMD EPYC, Intel Xeon).", "HSE06 single point, 2 runs (167 atoms): 649 to 962 s each on 16 vCPUs (Intel Xeon)."]}